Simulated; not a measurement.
{"subject": "Diffusion of one Ir adatom on Ir(110)", "series": ["Adatoms on Ir(110), in which the adatom changes", "Ir adatoms on metals' fcc (110) faces, in which the substrate's metal changes", "Metals' own adatoms on metals' fcc (110) faces, in which the metal changes"], "substrate": "The cell has Ir₈₄ and one adatom, in 10.83 × 11.49 Å at 90°, and is 23.6 Å high. It was cut from the fcc crystal (a = 3.830 Å in PBEsol), with close-packed rows along x, and its lowest 36 atoms are held. The clean slab was relaxed in each semilocal method, also from one random shake, which found nothing lower by over 0.02 eV. No other reconstruction was tried, whatever the real face does.", "method": {"PBEsol": "Plane-wave PAW in the DFT code, with a cutoff of 420 eV (the middle of a smooth one), 3 × 3 k-points centred on Γ, Gaussian smearing of 0.15 eV extrapolated to zero, and a dipole correction. Sites and saddles were run without spin, unless a test of each found a lower magnetic state. Each site and saddle is converged to 0.03 eV/Å on DFT's own forces, and each saddle's DFT curvature along its path is negative or nearly zero, unless a doubt says otherwise. Forces had an SCF tolerance of 1e-6 eV an atom, which is looser than the default. Each energy had the default, and the program's search for lower electronic states. In a magnetic slab that search keeps the order of the slab's moments.", "r²SCAN+rVV10": "Converged in the same way at its own lattice constant (+0.1%), with a cutoff of 570 eV. Its points began at PBEsol's, and it had no search of its own for other sites or paths.", "RPBE": "Converged in the same way at its own lattice constant (+1.5%), with a cutoff of 420 eV. Its points began at PBEsol's, and it had no search of its own for other sites or paths.", "search": "The learned potential PET-MAD-S v1.6.0, corrected to this case's 20 PBEsol points, proposed the structures. From 9 unlike places it found 1 site and traced 2 paths between sites, and 2 exchanges with one surface atom, of which DFT followed the lowest if it came within about 0.6 eV of the hops. Every energy here is DFT's, but which sites a saddle joins, and the stability of each point in other directions, rest on that corrected potential.", "left_out": "The energies have no zero-point or thermal part, and no spin–orbit coupling. The cell is neutral, and the surface has no defects but those named."}, "known_errors": ["Against 87 measured barriers on flat faces, mostly of metals, r²SCAN+rVV10's median error is 26% (0.08 eV), more often too high than too low, which misses our mark of 20%. Between cases that share an adatom or a substrate and differ by over 0.1 eV, it has the right order in 169 of 186 pairs, with a mean error of 47% of the mean difference. The measurements have errors too, and those of different laboratories sometimes differ severalfold. On the 67 that all three have, the median errors are 25% in r²SCAN+rVV10, 26% in PBEsol and 19% in RPBE.", "Against 26 measured adsorption energies of metal atoms, nearly all on metals, r²SCAN+rVV10's median error is 26% (0.53 eV; always guessing the measured median gives 15%), and it binds too strongly in 21. That misses our mark of 10%.", "A harder search from other starts, begun on another potential, was made for 24 random cases of this sort. It changed none of 31 barriers by over 0.03 eV, and 2 more had a value in only one of the searches. Rearranged structures are only met by chance, and it met one over 0.1 eV below the usual search's lowest in 1 of those cases. In one its lowest site was 1.6 eV (20%) higher.", "In 15 random cases on flat metals, two more layers with a finer k-mesh and more vacuum changed barriers by a mean of 0.01 eV (2% of their mean size) and at most 0.03 eV, and adsorption energies by a mean of 0.04 eV (1% or less of their mean size) and at most 0.14 eV. In 1 case the larger cell gave no barrier. In one more the two cells' lowest sites were unlike structures, 2.8 eV apart.", "In 11 random cases on flat metals, a wider cell changed barriers by a mean of 0.01 eV (3% of their mean size) and at most 0.07 eV, and adsorption energies by a mean of 0.04 eV (1% of their mean size) and at most 0.11 eV. In one more the two cells' lowest sites were unlike structures, 1.1 eV apart."], "meanings": "An adsorption energy is from the clean slab and the free atom, and is negative where the atom binds. A barrier for hopping is the highest saddle on the lowest route that was found from the adatom's lowest site to a copy of it, less that site's energy. A structure counts as rearranged, and not as a site, if an atom of the slab has left its place, or if the adatom lies over 2 Å below where it would touch the slab from above (by covalent radii). In an exchange the adatom takes a surface atom's place, and that atom becomes the adatom. Its barrier also counts from the lowest site.", "doubts": ["Some of these results are doubtful; see the notes after them."], "energies_eV": {"barrier for hopping, in the easiest direction": {"PBEsol": 1.075, "r²SCAN+rVV10": 1.062, "RPBE": 0.939}, "barrier for hopping, in any other direction": {"PBEsol": 1.707, "r²SCAN+rVV10": 1.599, "RPBE": 1.333}, "barrier for exchange with a surface atom": {"PBEsol": 1.06, "r²SCAN+rVV10": 0.968, "RPBE": 0.922}, "adsorption energy": {"PBEsol": -7.646, "r²SCAN+rVV10": -6.842, "RPBE": -5.958}}, "agreement_between_methods": ["The barrier for hopping spans 0.136 eV among these 3 methods, or 13% of their mean size.", "The adsorption energy spans 1.688 eV among these 3 methods, or 25% of their mean size.", "Of the easiest hop and exchange, exchange is lower in r²SCAN+rVV10, while the two lie within 0.02 eV in PBEsol and RPBE.", "They agree on the sign of each energy that more than one of them gives."], "rates_per_second": {"about": "At 25, 100, 250 and 400 °C, for crossing one copy of that saddle from the site that its barrier counts from, by transition-state theory with no tunnelling or recrossing. Every method takes PBEsol's prefactors, which treat the adatom alone, on a held slab, as a quantum harmonic oscillator. The prefactors haven't been checked against measurements, and an error of 0.1 eV in a barrier changes a rate 49-fold at 25 °C and 5.6-fold at 400 °C.", "hopping, in the easiest direction": {"prefactor": "1.0e12, 1.0e12, 1.0e12, 1.0e12 (from vibrations of 1.4, 2.8 and 4.8 THz at the site, and 4.2 and 4.4 THz across the saddle)", "PBEsol": "6.8e-7, 3.0e-3, 4.4e1, 9.0e3", "r²SCAN+rVV10": "1.1e-6, 4.6e-3, 5.9e1, 1.1e4", "RPBE": "1.3e-4, 2.1e-1, 9.1e2, 9.4e4", "fastest_over_slowest": "2.0e2, 69, 20, 10"}, "hopping, in any other direction": {"prefactor": "1.0e12, 1.0e12, 1.0e12, 1.0e12 (from vibrations of 1.4, 2.8 and 4.8 THz at the site, and 3.6 and 5.3 THz across the saddle)", "PBEsol": "1.4e-17, 8.9e-12, 3.6e-5, 1.7e-1", "r²SCAN+rVV10": "9.4e-16, 2.5e-10, 4.0e-4, 1.1e0", "RPBE": "2.9e-11, 1.0e-6, 1.5e-1, 1.1e2", "fastest_over_slowest": "2.1e6, 1.1e5, 4.0e3, 6.3e2"}, "exchange with a surface atom": {"prefactor": "1.0e12, 1.0e12, 1.0e12, 1.0e12 (assumed to be that for hopping in the easiest direction, so these rates may be tenfold off or more)", "PBEsol": "1.2e-6, 4.9e-3, 6.2e1, 1.2e4", "r²SCAN+rVV10": "4.4e-5, 8.5e-2, 4.8e2, 5.7e4", "RPBE": "2.6e-4, 3.6e-1, 1.3e3, 1.3e5", "fastest_over_slowest": "2.2e2, 73, 21, 11"}}, "routes_in_PBEsol": {"barrier for hopping, in the easiest direction": "The route runs along the close-packed rows. On the corrected potential the route has 1 move, of 2.7 Å, and advances by (-2.7, 0.0) Å.", "barrier for hopping, in any other direction": "The route runs across the close-packed rows. On the corrected potential the route has 1 move, of 3.8 Å, and advances by (0.0, 3.8) Å.", "barrier for exchange with a surface atom": "On the corrected potential the Ir atom that is pushed out ends 4.7 Å from where the adatom was, across the close-packed rows."}, "sites_and_saddles_in_PBEsol": {"lowest site": {"place": "a hollow of the trough", "nearest_neighbours_A": "1 Ir at 2.52, 4 Ir at 2.61", "height_over_the_clean_slab's_outermost_atom_A": 1.26, "most_displaced_atom_of_the_slab": "Ir, by 0.09 Å", "adatom's_Bader_charge_e": -0.13, "adatom's_Hirshfeld_moment_muB": 0.0, "change_in_the_work_function_eV": -0.04, "atoms_around_the_adatom_A": "Ir 0.00 0.00 0.00; Ir 0.00 0.00 -2.52; Ir 1.37 -1.86 -1.21; Ir 1.37 1.87 -1.21; Ir -1.37 -1.86 -1.21; Ir -1.37 1.87 -1.21; Ir 2.74 0.00 -2.46; Ir -2.74 0.00 -2.46"}, "saddle of the hop in the easiest direction": {"energy_over_the_lowest_site_eV": 1.075, "place": "a long bridge, in the trough", "nearest_neighbours_A": "2 Ir at 2.41, 2 Ir at 2.72", "height_over_the_clean_slab's_outermost_atom_A": 1.25, "most_displaced_atom_of_the_slab": "Ir, by 0.15 Å", "adatom's_Bader_charge_e": -0.08, "adatom's_Hirshfeld_moment_muB": 0.0, "change_in_the_work_function_eV": -0.12, "adatom's_rough_share_of_the_motion_along_the_path": 0.96, "atoms_around_the_adatom_A": "Ir 0.00 0.00 0.00; Ir 0.00 2.07 -1.24; Ir 0.00 -2.07 -1.24; Ir 1.34 0.00 -2.37; Ir -1.34 0.00 -2.37; Ir -2.73 -1.94 -1.23; Ir -2.73 1.94 -1.23; Ir 2.73 1.94 -1.23; Ir 2.73 -1.94 -1.23"}, "saddle of the hop in another direction": {"energy_over_the_lowest_site_eV": 1.707, "place": "a short bridge, on a row", "nearest_neighbours_A": "2 Ir at 2.34", "height_over_the_clean_slab's_outermost_atom_A": 1.88, "most_displaced_atom_of_the_slab": "Ir, by 0.15 Å", "adatom's_Bader_charge_e": -0.13, "adatom's_Hirshfeld_moment_muB": 0.0, "change_in_the_work_function_eV": -0.25, "adatom's_rough_share_of_the_motion_along_the_path": 0.99, "atoms_around_the_adatom_A": "Ir 0.00 0.00 0.00; Ir 1.49 0.15 -1.80; Ir -1.49 0.15 -1.80; Ir 0.00 -1.75 -3.08; Ir 0.00 2.06 -3.07; Ir 1.35 -3.68 -1.87; Ir -1.35 -3.68 -1.87"}, "saddle of the exchange": {"energy_over_the_lowest_site_eV": 1.06, "nearest_neighbours_A": "1 Ir at 2.39, 1 Ir at 2.45, 1 Ir at 2.55, 1 Ir at 2.64", "height_over_the_clean_slab's_outermost_atom_A": 0.98, "most_displaced_atom_of_the_slab": "Ir, by 0.91 Å, with its neighbours 1 Ir at 2.39, 1 Ir at 2.51, 1 Ir at 2.55, 1 Ir at 2.66 Å", "adatom's_Bader_charge_e": -0.1, "adatom's_Hirshfeld_moment_muB": 0.0, "change_in_the_work_function_eV": 0.11, "adatom's_rough_share_of_the_motion_along_the_path": 0.3, "atoms_around_the_adatom_A": "Ir 0.00 0.00 0.00; Ir -1.10 -2.08 -0.44; Ir 0.59 0.54 -2.32; Ir 1.96 -1.34 -0.94; Ir -0.78 2.34 -0.94; Ir -2.15 0.48 -2.17; Ir 1.91 2.38 -0.96; Ir -0.80 -1.42 -3.56; Ir -3.52 -1.49 -0.97; Ir 0.54 -3.29 -2.14; Ir 3.30 0.51 -2.18"}}, "clean_surface": {"work_function_eV": {"PBEsol": 5.07, "r²SCAN+rVV10": 5.05, "RPBE": 4.83}, "top_layer's_d_band_centre_from_the_Fermi_level_eV": {"PBEsol": {"Ir": -2.09}}, "largest_Hirshfeld_moment_of_an_atom_muB": {"PBEsol": 0.0, "r²SCAN+rVV10": 0.41, "RPBE": 0.0}}, "free_atom": {"moment_muB": {"PBEsol": 3.0, "r²SCAN+rVV10": 3.0, "RPBE": 3.0}}, "notes_on_the_results": {"doubts": ["For the lowest site, saddle of the hop in the easiest direction, saddle of the exchange and clean slab, the program warned in r²SCAN+rVV10 that it couldn't confirm the electronic state as the lowest.", "The clean slab is magnetic in r²SCAN+rVV10 (up to 0.41 μB on an atom), but not in PBEsol and RPBE. That magnetism may be an error of the functional, which its values then carry."]}, "run_times": ["r²SCAN+rVV10 relaxation of a bulk metal in the DFT code (1 atoms): 12 s on 8 vCPUs (AMD EPYC).", "r²SCAN+rVV10 relaxation of a clean slab (84 atoms): 2,723 s on 16 vCPUs (AMD EPYC).", "PBEsol relaxation of a bulk metal in the DFT code (1 atoms): 8 s on 8 vCPUs (AMD EPYC).", "PBEsol relaxation of a clean slab, 2 runs (84 atoms): 101 to 340 s each on 16 vCPUs (AMD EPYC).", "search for sites and paths on the learned potential PET-MAD-S v1.6.0 (85 atoms): 226 s on 8 vCPUs (AMD EPYC).", "PBEsol single points that steer the search in the DFT code, 4 runs (85 atoms): 129 to 191 s each on 16 vCPUs (AMD EPYC).", "search for sites and paths on the learned potential PET-MAD-S v1.6.0, corrected to the DFT points so far, 5 runs (85 atoms): 140 to 884 s each on 8 vCPUs (AMD EPYC, Intel Xeon).", "PBEsol points that settle a minimum, and its search for lower states, in the DFT code (85 atoms): 341 s on 16 vCPUs (AMD EPYC).", "PBEsol points that settle a saddle, and its search for lower states, in the DFT code, 3 runs (85 atoms): 355 to 449 s each on 16 vCPUs (AMD EPYC).", "PBEsol single point of a clean slab, with the search for lower states, in the DFT code (84 atoms): 331 s on 16 vCPUs (AMD EPYC).", "PBEsol states of a free atom in the DFT code (1 atoms): 30 s on 8 vCPUs (AMD EPYC).", "PBEsol single points for the adatom's vibrations in the DFT code, 3 runs (85 atoms): 153 to 186 s each on 16 vCPUs (AMD EPYC).", "r²SCAN+rVV10 single point of a clean slab, with the search for lower states, in the DFT code (84 atoms): 2,561 s on 16 vCPUs (AMD EPYC).", "r²SCAN+rVV10 states of a free atom in the DFT code (1 atoms): 242 s on 8 vCPUs (AMD EPYC).", "r²SCAN+rVV10 points that settle a minimum, and its search for lower states, in the DFT code (85 atoms): 3,342 s on 16 vCPUs (AMD EPYC).", "r²SCAN+rVV10 points that settle a saddle, and its search for lower states, in the DFT code, 3 runs (85 atoms): 1,880 to 2,882 s each on 16 vCPUs (AMD EPYC).", "RPBE relaxation of a bulk metal in the DFT code (1 atoms): 9 s on 8 vCPUs (AMD EPYC).", "RPBE relaxation of a clean slab, 2 runs (84 atoms): 121 to 388 s each on 16 vCPUs (AMD EPYC).", "RPBE single point of a clean slab, with the search for lower states, in the DFT code (84 atoms): 353 s on 16 vCPUs (AMD EPYC).", "RPBE states of a free atom in the DFT code (1 atoms): 49 s on 8 vCPUs (AMD EPYC).", "RPBE points that settle a minimum, and its search for lower states, in the DFT code (85 atoms): 369 s on 16 vCPUs (AMD EPYC).", "RPBE points that settle a saddle, and its search for lower states, in the DFT code, 3 runs (85 atoms): 379 to 412 s each on 16 vCPUs (AMD EPYC)."]}